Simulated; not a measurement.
{"formula": "BaEr2CuO5", "space_group": "Pnma", "property": "a calculation that gave no result", "of": "the electronic and static permittivities, Born charges and optical vibrations at Γ", "method": {"name": "the dielectric response, starting from the crystal as relaxed in r²SCAN", "program": "our DFT code", "in_general": "Perturbation theory gives the electronic permittivity and, except in most magnets, the Born charges. Where it can't take the ground state's functional, another stands in. Harmonic vibrations give the ions' part. Against measurements, r²SCAN's electronic permittivity was typically 5% off (HSE06's 2%), at worst 31% high or 66% low, and the top frequency 3%. Across 120 crystals, r²SCAN's static permittivity was typically 4% off below 20, and 21% above. Our DFT code gives the electrons' response and force constants. A repeat uses VASP. Our own scripts take slopes where runs give only forces or Berry phases, impose symmetry and sum rules, find the modes, and apply Gonze and Lee's formulas.", "caveats": ["Our PAW files hold the 4f electrons of Er in the core, as those of a trivalent ion, so its 4f moments and levels are left out unless a method treats that shell by name."]}, "notes": ["Its times may leave out other runs that it had begun."], "structure": {"cell": {"a": 12.057, "b": 5.615, "c": 7.076}, "sites": [["Ba", "4c", 0.0953, 0.25, 0.07], ["Er", "4c", 0.2122, 0.25, 0.6158], ["Er", "4c", 0.4258, 0.25, 0.8977], ["Cu", "4c", 0.3392, 0.25, 0.2842], ["O", "4c", 0.399, 0.25, 0.584], ["O", "8d", 0.0677, -0.0055, 0.6632], ["O", "8d", 0.2276, 0.0036, 0.3573]], "relaxed_in": "r²SCAN", "starting_structure": "a measured one from the Crystallography Open Database"}, "notes_on_the_results": {"notes": ["It was stopped before it finished."]}, "run_times": {"this_calculation": ["Our DFT code, r²SCAN finite-difference Γ-point phonons with their ground state, unfinished (72 atoms, 16 k-points, spin-polarised): 5.4 h on 16 vCPUs (Intel Xeon)."]}}